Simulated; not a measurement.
{"formula": "K2Ni(SeO4)2·6H2O", "space_group": "P2_1/c", "property": "band gap", "method": {"name": "HSE06, without phonons or spin–orbit coupling", "program": "dft", "known_error": "In our tests on 44 magnetic insulators of 3d metals, HSE06 missed the measured gap, mostly an edge of absorption, by 0.7 eV on average, and was usually too wide."}, "notes": ["The least direct gap is taken within one spin.", "Excitations within a partly filled d shell can absorb light far below this gap.", "Coordinates of k are in the reciprocal axes of the conventional cell.", "The remaining notes are on the crystal's structure and ground state.", "r²SCAN+U can choose the wrong magnetic order, or give one to a crystal that really has none."], "caution": "The crystal's structure or ground state is in some doubt; see the notes after the results.", "structure": {"cell": {"a": 6.252, "b": 12.3, "c": 9.102, "beta": 104.12}, "sites": [["K", "4e", 0.3408, 0.1616, 0.6394], ["Ni", "2a", 0, 0, 0], ["H", "4e", 0.0058, 0.1864, 0.8628], ["H", "4e", 0.0718, 0.5973, 0.7624], ["H", "4e", 0.095, 0.1217, 0.2489], ["H", "4e", 0.3147, 0.082, 0.2103], ["H", "4e", 0.3324, 0.6396, 0.5283], ["H", "4e", 0.3365, 0.5542, 0.401], ["Se", "4e", 0.2761, 0.6329, 0.0859], ["O", "4e", 0.033, 0.675, 0.1055], ["O", "4e", 0.0364, 0.1119, 0.8347], ["O", "4e", 0.1654, 0.1093, 0.1652], ["O", "4e", 0.2499, 0.5667, 0.926], ["O", "4e", 0.2957, 0.5638, 0.4978], ["O", "4e", 0.3928, 0.5517, 0.2267], ["O", "4e", 0.4409, 0.7383, 0.0889]], "relaxed_in": "r²SCAN+U (U = 2.4 eV on Ni)", "starting_structure": "a calculated one from the Materials Project"}, "values": {"band_gap_eV": 5.52, "gap_type": "indirect", "valence_top_at": "zone-boundary point k = (0.5, 0, 0)", "conduction_bottom_at": "Γ", "least_direct_gap_eV": 5.65, "least_direct_gap_at": "Γ", "sizes_of_the_largest_moments_within_atomic_spheres_μB": {"Ni": 1.74}}, "ground_state": {"method": "r²SCAN+U", "program": "dft", "energy_above_hull_meV_per_atom": 0, "band_gap_eV": 4.27, "magnetic_order": "ferromagnetic", "kind_of_order_is_decided_in_this_method": false}, "notes_on_the_results": {"notes": ["Both edges belong to the majority spin.", "The remaining notes are on the crystal's structure and ground state.", "The magnetic order is undecided, since the lowest states are too close to rank with confidence."]}, "run_times": {"this_property": ["HSE06 single point with band energies (62 atoms, 12 k-points, bands at 6 k-points, spin-polarised): 79 s on 32 vCPUs (AMD EPYC)."]}}